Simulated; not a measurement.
{"formula": "TaRu3", "space_group": "P-6m2", "property": "dilute substitutional solute", "of": {"solute": "Sn"}, "method": {"name": "r²SCAN supercell, relaxed in a fixed cell and corrected for its strain", "program": "dft", "known_error": "In pure non-magnetic metals, plain r²SCAN missed 22 measured heats of solution by 0.13 eV on average and up to 0.5, 32 changes of volume by 0.6 Å³ and up to 3.8, with transition metals' the worst, and 18 bindings with a vacancy by 0.07 eV and up to 0.2, and all three heats at saturation were 0.3 to 0.7 eV too high; no compound was checked."}, "notes": ["One atom of Sn took the place of one of Ta or Ru in a supercell of 48 atoms that repeats every 9.5 Å, and the atoms were relaxed in the fixed cell. Each of three unlike sites was calculated.", "No site between the atoms was calculated. Each relaxation kept its starting symmetry, so a lower form with less would have been missed. Zero-point motion and the entropy of vibrations are left out.", "An element's sites are numbered in the order in which the structure lists them.", "The values leave out spin–orbit coupling."], "caution": "The crystal's structure or ground state is in some doubt; see the notes after the results.", "values": {"replaces": "Ta", "heat_of_solution_from_its_element_eV": -0.79, "chemical_potential_of_the_replaced_atom_for_that_heat_from_its_element_eV": -1.07, "heat_of_solution_at_saturation_eV": -0.46, "change_of_volume_Å3_per_solute_atom": 2.0}, "structure": {"cell": {"a": 2.754, "c": 8.909}, "sites": [["Ta", "1a", 0, 0, 0], ["Ru", "1b", 0, 0, 0.5], ["Ru", "2h", "1/3", "2/3", 0.2661]], "relaxed_in": "r²SCAN", "starting_structure": "an ordered model of a disordered alloy, made by putting other elements into a structure from the Materials Project or the Crystallography Open Database and relaxing it with the learned potential PET-OMat"}, "ground_state": {"method": "r²SCAN", "program": "dft", "energy_above_hull_meV_per_atom": 311, "magnetic_order": "none"}, "notes_on_the_results": {"notes": ["Its heat of solution on Ta is −0.79 eV, counted from grey Sn (space group Fd-3m), so dissolving it gives off heat. That is for the growth of the host that favours the solute most, with a chemical potential, counted from the element at 0 K, of −1.07 eV for Ta, in equilibrium with elemental Ru. It would be 0.29 eV on Ru2 and 0.52 eV on Ru1, in the growth that favours each. At saturation the heat on Ta is −0.46 eV, with chemical potentials, counted from the elements at 0 K, of −0.32 eV for Sn and −1.07 eV for Ta, in equilibrium with elemental Ru and solid Ru₂TaSn from OQMD. That heat depends on how stable solid Ru₂TaSn really is, for which only a predicted structure was used. With little or no cost even then, it may dissolve far beyond the dilute limit, or form a compound that isn't listed. The host lies 311 meV per atom above its competing phases, which set the chemical potentials. Its own atoms' are on average that much higher, and one element's may be several times that, which would shift the heats. r²SCAN puts grey tin about 0.1 eV too low beside the metal, which raises a heat that is counted from it.", "Relaxing moves the nearest atoms: 6 Ta by 0.02 Å outwards on average; 6 Ru by 0.03 Å outwards on average. By the cell's stress and the host's bulk modulus, each atom of Sn would swell the crystal by 2.0 Å³, or 13% of a mean atom's volume. No moment was put on the solute.", "The remaining notes are on the crystal's structure and ground state.", "Another structure of this formula, one from the Materials Project in space group Pm-3m, lies 246 meV per atom below the crystal."]}, "run_times": {"this_property": ["Choice of a supercell: 5 s on 16 vCPUs (AMD EPYC).", "r²SCAN single point, 3 runs (4 atoms, 2,592 k-points): 9 to 12 s each on 4 vCPUs, summing to 32 s.", "r²SCAN single point, 6 runs (48 atoms): from 41 s (25 k-points, spin-polarised) to 2.2 min (6×6×6 k-mesh) on 16 vCPUs (AMD EPYC), summing to 8.0 min.", "r²SCAN relaxation in a fixed cell, 6 runs (48 atoms, 25 k-points): from 28 s to 46 s (both of those: 4 steps) on 16 vCPUs (AMD EPYC), summing to 3.5 min.", "Together these used 3.1 vCPU-hours.", "Its runs, timed or not, include those on the perfect crystal, but not any shared ones behind its elements' energies and its competing phases."]}}